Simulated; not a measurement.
{"formula": "Ba2AuTe2F2", "space_group": "P-4m2", "property": "Bader charges", "method": {"name": "r²SCAN+rVV10, with Bader's analysis of the density", "program": "our DFT code", "known_error": "In our tests on over 100 crystals, our DFT code's and VASP's mean charges of an element differed by 0.01 e in the median, and by about 0.3 e at most, in perchlorates, where our DFT code's match a calculation with all the electrons."}, "notes": ["A Bader charge is not an oxidation state: in a salt it's usually smaller, and in an alloy it also counts how the atoms share the space.", "Our own script averages the atoms' charges, and gives any maximum of the density on a bond between two like atoms of a non-metal or metalloid to those atoms.", "Electrons between the atoms, as in an electride, count as an atom's unless the density has a maximum there.", "The values leave out spin–orbit coupling."], "structure": {"cell": {"a": 4.617, "c": 8.577}, "sites": [["Ba", "2g", 0, 0.5, 0.3423], ["Au", "1a", 0, 0, 0], ["Te", "2g", 0, 0.5, 0.8357], ["F", "1c", 0.5, 0.5, 0.5], ["F", "1d", 0, 0, 0.5]], "relaxed_in": "r²SCAN+rVV10", "starting_structure": "a calculated one from the Open Quantum Materials Database"}, "values": {"mean_charges_e": {"Ba": 1.57, "Au": -0.4, "Te": -0.5, "F": -0.87}, "mean_basin_volumes_Å3": {"Ba": 25.1, "Au": 25.8, "Te": 38.7, "F": 14.8}}, "ground_state": {"method": "r²SCAN+rVV10", "program": "our DFT code", "energy_above_hull_meV_per_atom": 57, "magnetic_order": "none"}, "run_times": {"this_property": ["Our DFT code, r²SCAN+rVV10 single point with Bader charges (7 atoms, 486 k-points): 34 s on 4 vCPUs (AMD EPYC)."]}}